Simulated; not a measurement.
{"formula": "C18H20CuN4O6", "space_group": "P-1", "property": "phonon spectrum", "method": {"name": "harmonic phonons by finite displacements in r²SCAN+rVV10", "program": "The DFT code for the forces and phonopy 4.13 for the interpolation, with our own scripts for the force constants and sums", "known_error": "In our tests of r²SCAN on magnetic insulators, mostly with a U, the highest optical frequency at Γ, without any longitudinal shift, was typically 1% from the measured one and at worst 35% (17 crystals), and the entropy, which lacks the spins' part, up to 22% too low (4)."}, "notes": ["The force constants are from frozen waves at 8 distinct wavevectors, on a superlattice that is at least 15 Å across.", "The LO–TO splitting is from Born charges and ε∞ found by perturbation theory with PBEsol+U, on the crystal as relaxed in PBEsol+U, with a U of 7 eV on Cu, so the longitudinal modes and the highest frequency are less sure than the rest.", "The sums over the modes are given whether or not the crystal survives to each temperature, and leave out anharmonicity, thermal expansion and the spins' part.", "An instability between the calculated wavevectors could be missed, as could a weak one to a uniform strain.", "The Debye temperature is that of a Debye spectrum with the same mean frequency, and can lie far from the usual one, which rests on the sound waves.", "Wavevectors q are in the reciprocal axes of the conventional cell.", "The remaining notes are on the crystal's structure and ground state.", "r²SCAN binds monovalent Cu in oxides too weakly against divalent Cu and the metal, by about 0.1 eV for each Cu atom in our test against measurement. So it makes Cu₂O unstable against CuO and Cu, though the real one is stable.", "Without a U, the gap in r²SCAN+rVV10 of a compound with moments on an open d shell can be several times too narrow.", "r²SCAN+rVV10 can choose the wrong magnetic order, or give one to a crystal that really has none."], "caution": "Some of these results are doubtful; see the notes after them.", "structure": {"cell": {"a": 7.643, "b": 7.73, "c": 8.967, "alpha": 65.48, "beta": 71, "gamma": 79.57}, "sites": [["N", "2i", 0.1972, 0.1677, 0.9547], ["N", "2i", 0.2361, 0.4529, 0.3338], ["H", "2i", 0.0419, 0.2958, 0.4826], ["H", "2i", 0.1702, 0.3445, 0.7147], ["H", "2i", 0.1902, 0.8092, 0.564], ["H", "2i", 0.2182, 0.05, 0.4244], ["H", "2i", 0.2302, 0.6065, 0.0824], ["H", "2i", 0.2428, 0.0104, 0.1894], ["H", "2i", 0.4547, 0.5135, 0.6276], ["H", "2i", 0.4694, 0.8309, 0.8771], ["H", "2i", 0.4795, 0.7986, 0.6373], ["H", "2i", 0.48, 0.1447, 0.5808], ["Cu", "1a", 0, 0, 0], ["C", "2i", 0.1395, 0.9984, 0.6885], ["C", "2i", 0.2469, 0.9415, 0.5402], ["C", "2i", 0.2541, 0.3094, 0.8011], ["C", "2i", 0.2939, 0.1246, 0.0675], ["C", "2i", 0.3033, 0.5667, 0.1792], ["C", "2i", 0.4125, 0.4032, 0.7535], ["C", "2i", 0.4547, 0.9099, 0.5206], ["C", "2i", 0.4532, 0.2136, 0.0298], ["C", "2i", 0.4798, 0.6477, 0.1329], ["O", "2i", 0.0226, 0.1376, 0.6706], ["O", "2i", 0.0694, 0.3895, 0.3606], ["O", "2i", 0.1697, 0.8977, 0.8325]], "relaxed_in": "r²SCAN+rVV10", "starting_structure": "a measured one from the Crystallography Open Database"}, "values": {"has_imaginary_modes": null, "highest_frequency_cm-1": 3212, "optical_frequencies_at_gamma_cm-1": [39, 52, 66, 66, 89, 91, 99, 102, 122, 126, 131, 133, 143, 144, 152, 165, 181, 194, 206, 213, 216, 219, 225, 235, 245, 245, 248, 255, 273, 291, 297, 342, 350, 400, 409, 410, 412, 430, 433, 471, 471, 500, 535, 554, 555, 627, 638, 676, 676, 678, 680, 697, 722, 761, 763, 817, 850, 857, 865, 893, 897, 904, 904, 906, 930, 939, 955, 963, 994, 1003, 1008, 1010, 1014, 1022, 1028, 1032, 1039, 1041, 1056, 1063, 1076, 1081, 1090, 1099, 1119, 1122, 1165, 1208, 1224, 1225, 1249, 1254, 1254, 1309, 1309, 1312, 1321, 1342, 1343, 1347, 1353, 1356, 1357, 1380, 1430, 1437, 1442, 1446, 1455, 1458, 1469, 1482, 1521, 1525, 1536, 1540, 1559, 1563, 1578, 1581, 1639, 1639, 1676, 1678, 2945, 2950, 3009, 3023, 3037, 3038, 3061, 3080, 3090, 3090, 3102, 3104, 3172, 3172, 3194, 3194, 3198, 3200, 3212, 3212], "frequencies_at_zone_boundary_cm-1": {"q = (1/2, 1/2, 1/2)": [10, 47, 50, 60, 65, 68, 69, 85, 87, 96, 104, 114, 118, 133, 137, 150, 153, 158, 169, 179, 192, 196, 207, 208, 209, 225, 230, 242, 244, 256, 258, 275, 294, 300, 341, 350, 398, 409, 411, 420, 425, 429, 473, 473, 500, 533, 556, 556, 629, 638, 675, 679, 679, 681, 697, 724, 761, 764, 815, 850, 858, 866, 893, 898, 901, 907, 908, 930, 938, 957, 963, 997, 1002, 1007, 1010, 1015, 1018, 1024, 1034, 1040, 1044, 1060, 1060, 1080, 1082, 1086, 1099, 1120, 1122, 1165, 1207, 1224, 1226, 1251, 1254, 1256, 1307, 1310, 1310, 1321, 1341, 1342, 1350, 1350, 1358, 1360, 1380, 1430, 1435, 1444, 1445, 1456, 1456, 1469, 1482, 1524, 1527, 1537, 1542, 1551, 1575, 1577, 1580, 1639, 1639, 1677, 1678, 2949, 2953, 3009, 3023, 3038, 3038, 3061, 3080, 3090, 3090, 3102, 3104, 3172, 3172, 3193, 3194, 3199, 3200, 3212, 3212], "q = (0, 1/2, 1/2)": [21, 29, 38, 50, 65, 65, 66, 82, 99, 101, 106, 107, 126, 133, 136, 143, 144, 147, 154, 184, 185, 204, 212, 212, 224, 230, 240, 244, 250, 252, 253, 266, 272, 334, 345, 348, 369, 409, 411, 424, 428, 444, 471, 472, 492, 539, 554, 559, 631, 635, 676, 677, 678, 680, 697, 724, 761, 764, 816, 850, 861, 865, 892, 900, 902, 907, 907, 929, 939, 959, 965, 996, 1004, 1008, 1012, 1015, 1019, 1026, 1032, 1039, 1042, 1058, 1063, 1078, 1082, 1088, 1099, 1118, 1122, 1165, 1208, 1224, 1226, 1248, 1254, 1255, 1309, 1309, 1312, 1322, 1342, 1343, 1349, 1352, 1357, 1357, 1379, 1436, 1437, 1443, 1447, 1456, 1456, 1469, 1483, 1522, 1524, 1537, 1540, 1556, 1569, 1578, 1581, 1638, 1639, 1676, 1678, 2944, 2953, 3009, 3023, 3037, 3038, 3061, 3080, 3090, 3090, 3102, 3104, 3172, 3172, 3194, 3194, 3198, 3200, 3212, 3212], "q = (0, 1/2, 0)": [24, 39, 39, 50, 61, 69, 81, 82, 92, 94, 108, 119, 125, 135, 141, 142, 152, 154, 170, 182, 192, 195, 208, 209, 216, 228, 229, 243, 244, 252, 258, 276, 294, 300, 344, 348, 399, 408, 412, 418, 427, 430, 472, 473, 500, 534, 553, 557, 629, 638, 676, 677, 677, 682, 699, 721, 761, 763, 817, 850, 857, 865, 897, 899, 901, 905, 907, 929, 941, 958, 962, 997, 1002, 1009, 1011, 1017, 1018, 1026, 1032, 1039, 1042, 1062, 1066, 1080, 1082, 1086, 1099, 1120, 1121, 1166, 1208, 1225, 1226, 1248, 1252, 1257, 1308, 1309, 1313, 1321, 1342, 1344, 1349, 1351, 1357, 1358, 1380, 1429, 1437, 1443, 1447, 1457, 1458, 1472, 1482, 1518, 1525, 1540, 1542, 1563, 1570, 1579, 1580, 1638, 1638, 1677, 1679, 2953, 2976, 3009, 3023, 3037, 3038, 3061, 3080, 3090, 3090, 3102, 3104, 3172, 3172, 3193, 3194, 3199, 3200, 3212, 3212], "q = (0, 0, 1/2)": [27, 30, 45, 60, 64, 70, 73, 83, 94, 104, 109, 109, 125, 132, 140, 144, 156, 159, 168, 178, 189, 194, 200, 210, 213, 228, 233, 243, 245, 250, 258, 274, 282, 335, 340, 352, 369, 409, 411, 421, 429, 444, 473, 474, 490, 540, 551, 558, 631, 637, 675, 677, 678, 682, 697, 724, 761, 764, 816, 850, 858, 864, 893, 898, 904, 905, 907, 929, 939, 956, 962, 994, 1003, 1006, 1015, 1016, 1017, 1028, 1032, 1039, 1042, 1060, 1064, 1081, 1082, 1085, 1099, 1120, 1121, 1166, 1208, 1224, 1227, 1248, 1253, 1257, 1308, 1308, 1312, 1322, 1342, 1343, 1348, 1353, 1356, 1356, 1379, 1433, 1437, 1443, 1446, 1457, 1458, 1471, 1482, 1521, 1524, 1539, 1541, 1559, 1576, 1579, 1580, 1637, 1638, 1677, 1679, 2944, 2995, 3009, 3023, 3037, 3038, 3061, 3081, 3090, 3090, 3102, 3104, 3172, 3172, 3194, 3194, 3199, 3200, 3212, 3212], "q = (1/2, 1/2, 0)": [33, 40, 40, 60, 62, 70, 77, 85, 87, 97, 104, 112, 121, 125, 133, 137, 148, 151, 154, 183, 184, 202, 213, 214, 225, 230, 238, 242, 251, 252, 258, 268, 278, 331, 343, 351, 368, 408, 412, 423, 430, 444, 471, 472, 493, 539, 554, 555, 632, 634, 675, 677, 678, 681, 697, 726, 761, 763, 814, 850, 858, 863, 896, 899, 905, 906, 907, 929, 939, 960, 963, 995, 1001, 1009, 1011, 1015, 1017, 1025, 1033, 1039, 1042, 1060, 1062, 1082, 1082, 1085, 1099, 1119, 1122, 1165, 1208, 1224, 1225, 1251, 1252, 1256, 1308, 1308, 1312, 1322, 1342, 1342, 1348, 1351, 1358, 1360, 1379, 1430, 1433, 1445, 1446, 1454, 1457, 1471, 1482, 1524, 1526, 1538, 1543, 1560, 1564, 1577, 1583, 1639, 1643, 1676, 1678, 2945, 2955, 3009, 3023, 3038, 3038, 3061, 3081, 3090, 3090, 3102, 3105, 3172, 3172, 3193, 3194, 3198, 3200, 3212, 3212], "q = (1/2, 0, 1/2)": [34, 37, 41, 47, 53, 69, 74, 76, 91, 93, 113, 116, 121, 125, 139, 140, 141, 154, 158, 186, 193, 204, 213, 216, 220, 225, 233, 245, 248, 249, 258, 278, 292, 297, 344, 347, 396, 408, 412, 416, 430, 434, 471, 472, 501, 534, 553, 557, 628, 638, 677, 678, 678, 680, 698, 724, 762, 763, 816, 850, 858, 863, 892, 896, 904, 905, 907, 931, 939, 956, 964, 994, 1003, 1006, 1012, 1016, 1018, 1024, 1037, 1039, 1043, 1056, 1063, 1082, 1082, 1085, 1099, 1118, 1123, 1165, 1207, 1224, 1226, 1250, 1255, 1256, 1307, 1310, 1310, 1321, 1342, 1343, 1349, 1350, 1359, 1359, 1380, 1430, 1434, 1446, 1446, 1454, 1456, 1470, 1482, 1525, 1526, 1540, 1543, 1558, 1569, 1577, 1583, 1640, 1642, 1677, 1677, 2946, 2956, 3009, 3023, 3038, 3038, 3061, 3081, 3090, 3090, 3102, 3104, 3172, 3172, 3193, 3194, 3199, 3200, 3212, 3212], "q = (1/2, 0, 0)": [46, 46, 51, 52, 58, 62, 70, 72, 81, 110, 113, 119, 124, 133, 135, 150, 153, 156, 167, 174, 185, 191, 202, 211, 213, 226, 238, 241, 245, 249, 261, 274, 283, 332, 345, 347, 370, 410, 410, 423, 427, 444, 473, 474, 491, 540, 554, 555, 632, 635, 676, 678, 679, 680, 695, 726, 760, 764, 814, 851, 856, 866, 894, 898, 905, 906, 907, 930, 937, 958, 963, 994, 1001, 1010, 1013, 1016, 1016, 1025, 1036, 1040, 1043, 1059, 1063, 1078, 1081, 1088, 1099, 1121, 1121, 1164, 1207, 1224, 1226, 1252, 1254, 1254, 1307, 1310, 1311, 1322, 1342, 1342, 1348, 1350, 1358, 1360, 1380, 1431, 1434, 1444, 1446, 1456, 1458, 1469, 1482, 1522, 1527, 1538, 1543, 1556, 1570, 1577, 1582, 1637, 1642, 1678, 1678, 2948, 2953, 3009, 3023, 3038, 3038, 3061, 3080, 3090, 3090, 3102, 3104, 3172, 3172, 3193, 3194, 3199, 3200, 3212, 3212]}, "dispersion_cm-1": {"(ζ, 0, 0)": {"ζ = 0": [0, 0, 0, 40, 52, 66, 67, 89, 91, 99, 102, 122, 126, 131, 133, 144, 144, "…", 3194, 3198, 3200, 3212, 3212], "ζ = 1/4*": [25, 28, 45, 52, 60, 67, 70, 74, 84, 96, 108, 118, 129, 130, 136, "…", 3194, 3199, 3200, 3212, 3212], "ζ = 1/2": [46, 46, 51, 52, 58, 62, 70, 72, 81, 110, 113, 119, 124, 133, 135, "…", 3194, 3199, 3200, 3212, 3212]}, "(0, ζ, 0)": {"ζ = 0": [0, 0, 0, 39, 52, 66, 66, 89, 91, 99, 102, 122, 126, 132, 133, 144, 145, "…", 3193, 3193, 3198, 3200, 3212, 3212], "ζ = 1/4*": [15, 27, 34, 42, 57, 69, 74, 86, 91, 97, 107, 111, 131, 133, 136, "…", 3194, 3199, 3200, 3212, 3212], "ζ = 1/2": [24, 39, 39, 50, 61, 69, 81, 82, 92, 94, 108, 119, 125, 135, 141, "…", 3193, 3194, 3199, 3200, 3212, 3212]}, "(0, 0, ζ)": {"ζ = 0": [0, 0, 0, 39, 52, 66, 67, 89, 91, 99, 103, 122, 126, 131, 133, 144, 145, "…", 3193, 3193, 3198, 3200, 3212, 3212], "ζ = 1/4*": [18, 28, 35, 46, 59, 65, 71, 81, 95, 99, 104, 120, 127, 132, 135, "…", 3193, 3193, 3199, 3200, 3212, 3212], "ζ = 1/2": [27, 30, 45, 60, 64, 70, 73, 83, 94, 104, 109, 109, 125, 132, 140, "…", 3194, 3199, 3200, 3212, 3212]}}, "density_of_states": {"bin_width_cm-1": 200, "percent_of_modes": [15, 11, 7, 7, 10, 12, 12, 11, 3, 0, 0, 0, 0, 0, 1, 11, 1]}, "mean_frequency_cm-1": 1124, "mean_frequency_by_element_cm-1": {"N": 698, "H": 1682, "Cu": 204, "C": 863, "O": 484}, "debye_temperature_of_the_mean_frequency_K": 2157, "widest_gap_cm-1": 1264, "branch_groups": [{"branches": 36, "range_cm-1": [0, 352], "kinetic_energy_percent": {"C": 41, "O": 27, "N": 13, "H": 10}}, {"branches": 6, "range_cm-1": [368, 444], "kinetic_energy_percent": {"C": 48, "O": 22, "H": 17}}, {"branches": 2, "range_cm-1": [471, 475], "kinetic_energy_percent": {"C": 44, "N": 27, "O": 16, "H": 13}}, {"branches": 1, "range_cm-1": [490, 502], "kinetic_energy_percent": {"O": 55, "C": 24, "H": 19}}, {"branches": 1, "range_cm-1": [533, 540], "kinetic_energy_percent": {"C": 48, "O": 33, "H": 18}}, {"branches": 2, "range_cm-1": [551, 559], "kinetic_energy_percent": {"C": 51, "H": 25, "N": 22}}, {"branches": 2, "range_cm-1": [627, 643], "kinetic_energy_percent": {"C": 42, "O": 38, "H": 20}}, {"branches": 4, "range_cm-1": [675, 684], "kinetic_energy_percent": {"C": 74, "N": 11}}, {"branches": 1, "range_cm-1": [695, 699], "kinetic_energy_percent": {"H": 54, "C": 28, "O": 17}}, {"branches": 1, "range_cm-1": [721, 726], "kinetic_energy_percent": {"C": 42, "O": 29, "H": 28}}, {"branches": 2, "range_cm-1": [760, 764], "kinetic_energy_percent": {"C": 64, "N": 19, "H": 16}}, {"branches": 1, "range_cm-1": [814, 820], "kinetic_energy_percent": {"C": 39, "H": 35, "O": 26}}, {"branches": 3, "range_cm-1": [850, 866], "kinetic_energy_percent": {"H": 59, "C": 38}}, {"branches": 5, "range_cm-1": [892, 909], "kinetic_energy_percent": {"H": 44, "C": 43, "O": 12}}, {"branches": 1, "range_cm-1": [929, 931], "kinetic_energy_percent": {"C": 46, "H": 33, "O": 20}}, {"branches": 1, "range_cm-1": [937, 941], "kinetic_energy_percent": {"H": 42, "C": 33, "O": 25}}, {"branches": 2, "range_cm-1": [955, 965], "kinetic_energy_percent": {"H": 72, "C": 22}}, {"branches": 10, "range_cm-1": [993, 1044], "kinetic_energy_percent": {"H": 55, "C": 33}}, {"branches": 5, "range_cm-1": [1056, 1090], "kinetic_energy_percent": {"C": 32, "H": 30, "N": 22, "O": 15}}, {"branches": 1, "range_cm-1": [1099, 1099], "kinetic_energy_percent": {"C": 67, "H": 32}}, {"branches": 2, "range_cm-1": [1118, 1123], "kinetic_energy_percent": {"H": 62, "C": 27, "N": 10}}, {"branches": 1, "range_cm-1": [1164, 1167], "kinetic_energy_percent": {"H": 84, "C": 11}}, {"branches": 1, "range_cm-1": [1207, 1208], "kinetic_energy_percent": {"H": 70, "C": 29}}, {"branches": 2, "range_cm-1": [1223, 1227], "kinetic_energy_percent": {"H": 65, "C": 33}}, {"branches": 3, "range_cm-1": [1248, 1257], "kinetic_energy_percent": {"H": 67, "C": 30}}, {"branches": 3, "range_cm-1": [1307, 1313], "kinetic_energy_percent": {"C": 53, "H": 29, "N": 17}}, {"branches": 1, "range_cm-1": [1321, 1323], "kinetic_energy_percent": {"H": 70, "C": 26}}, {"branches": 6, "range_cm-1": [1341, 1360], "kinetic_energy_percent": {"H": 63, "C": 26}}, {"branches": 1, "range_cm-1": [1379, 1380], "kinetic_energy_percent": {"H": 56, "C": 39}}, {"branches": 4, "range_cm-1": [1429, 1447], "kinetic_energy_percent": {"H": 51, "C": 36, "O": 13}}, {"branches": 2, "range_cm-1": [1454, 1460], "kinetic_energy_percent": {"C": 49, "H": 44}}, {"branches": 1, "range_cm-1": [1469, 1472], "kinetic_energy_percent": {"H": 85, "C": 13}}, {"branches": 1, "range_cm-1": [1482, 1483], "kinetic_energy_percent": {"H": 88, "C": 11}}, {"branches": 2, "range_cm-1": [1518, 1527], "kinetic_energy_percent": {"C": 48, "H": 43}}, {"branches": 2, "range_cm-1": [1536, 1544], "kinetic_energy_percent": {"C": 63, "H": 24, "N": 11}}, {"branches": 4, "range_cm-1": [1551, 1590], "kinetic_energy_percent": {"C": 64, "H": 20, "O": 12}}, {"branches": 2, "range_cm-1": [1637, 1644], "kinetic_energy_percent": {"C": 75, "H": 19}}, {"branches": 2, "range_cm-1": [1676, 1679], "kinetic_energy_percent": {"C": 36, "H": 35, "N": 26}}, {"branches": 4, "range_cm-1": [2943, 3028], "kinetic_energy_percent": {"H": 93}}, {"branches": 2, "range_cm-1": [3037, 3039], "kinetic_energy_percent": {"H": 94}}, {"branches": 1, "range_cm-1": [3061, 3061], "kinetic_energy_percent": {"H": 92}}, {"branches": 1, "range_cm-1": [3080, 3081], "kinetic_energy_percent": {"H": 91}}, {"branches": 2, "range_cm-1": [3090, 3090], "kinetic_energy_percent": {"H": 92}}, {"branches": 2, "range_cm-1": [3102, 3105], "kinetic_energy_percent": {"H": 91}}, {"branches": 2, "range_cm-1": [3171, 3172], "kinetic_energy_percent": {"H": 92}}, {"branches": 4, "range_cm-1": [3193, 3200], "kinetic_energy_percent": {"H": 92}}, {"branches": 2, "range_cm-1": [3212, 3212], "kinetic_energy_percent": {"H": 91}}], "zero_point_energy_meV_per_atom": 209.1, "vibrational_free_energy_meV_per_atom": {"50 K": 209, "100 K": 208, "200 K": 202, "298 K": 194, "600 K": 148, "1000 K": 52}, "vibrational_entropy_J_per_K_mol_atoms": {"50 K": 1.3, "100 K": 3.3, "200 K": 6.9, "298 K": 10.1, "600 K": 18.6, "1000 K": 27.5}, "isochoric_heat_capacity_J_per_K_mol_atoms": {"50 K": 2.0, "100 K": 4.0, "200 K": 6.7, "298 K": 9.2, "600 K": 15.3, "1000 K": 19.4}, "isochoric_specific_heat_at_298_K_J_per_g_K": 0.998, "mean_on_site_force_constant_N_per_m": {"N": 619, "H": 228, "Cu": 217, "C": 814, "O": 428}, "rms_displacement_along_one_axis_at_298_K_Å": null, "rms_displacement_along_one_axis_at_0_K_Å": null, "rms_displacement_by_axis_at_298_K_Å": null}, "ground_state": {"method": "r²SCAN+rVV10", "program": "dft", "energy_above_hull_meV_per_atom": 265, "magnetic_order": "ferromagnetic", "kind_of_order_is_decided_in_this_method": false}, "notes_on_the_results": {"notes": ["No mode is imaginary at the wavevectors that were calculated. Between them the interpolation dips to 10i cm⁻¹ in a few modes, which is probably its own error.", "The mode of 10 cm⁻¹ at q = (1/2, 1/2, 1/2) is within the calculation's noise of zero, and so might be imaginary.", "The optical frequencies at Γ are without the shift of the longitudinal modes, which takes none above the highest.", "The zone's boundary is listed only where a wave doubles the cell. The softest mode there has 36% of its kinetic energy on O, 32% on C, 14% on Cu and 12% on N.", "The displacements are unsettled and may be far off, and the sums at 50 to 200 K are less sure than the rest, since they rest on the longest waves, which the interpolation makes too soft.", "The forces are those of its calculated ferromagnetic order at 0 K.", "The dispersion's lines are in the reciprocal axes of the conventional cell, and run from Γ up to the wave that doubles the primitive cell. A point with * is interpolated, which is least sure for the lowest branches, and can make a real mode imaginary. At ζ = 0 the longitudinal modes have their shift for that direction. Here the interpolation may well make the lowest modes too soft. Only the lowest and the highest modes are listed, and … stands for the rest.", "The remaining notes are on the crystal's structure and ground state.", "Its volume ends 7% smaller and its cell's b ends 6% shorter than in the measured structure from which it began. The calculation leaves out thermal and zero-point expansion.", "The magnetic order is undecided, since the lowest states are too close to rank with confidence. The spins lie 7.6 Å or more apart and hardly couple, so they would be paramagnetic at all but the lowest temperatures.", "The gap depends on the order: in r²SCAN+rVV10 and on the same k-points, another state, with opposed spins and no net moment, has a gap that is 0.09 eV wider."]}, "run_times": {"this_property": ["r²SCAN+rVV10 single point, 676 runs (spin-polarised): from 21 s (49 atoms, 4×4×4 k-mesh) to 4.5 min (98 atoms, 32 k-points) on 16 vCPUs, summing to 11 h.", "PBEsol+U single point, 2 runs (49 atoms, 3×3×3 k-mesh, spin-polarised): 7 to 10 s each on 16 vCPUs (AMD EPYC).", "PBEsol+U search for the lowest filling of the orbitals (49 atoms, 8 k-points, spin-polarised, light settings): 18 s on 4 vCPUs (AMD EPYC).", "PBEsol+U relaxation, 3 runs (49 atoms, spin-polarised): from 14 s (3×3×3 k-mesh, 2 steps) to 69 s (3×3×3 k-mesh, 20 steps) on 16 vCPUs, summing to 2.1 min.", "PBEsol+U single point with band energies, 2 runs (49 atoms, 80 k-points, spin-polarised): 32 s (bands at 30 k-points) and 64 s (bands at 108 k-points) on 16 vCPUs (AMD EPYC).", "PBEsol+U DFPT permittivity and Born charges with their ground state (49 atoms, 36 k-points, further k-points of its own for the field's response, spin-polarised): 76 s on 16 vCPUs (AMD EPYC).", "phonopy, phonon spectrum and thermal properties from given force constants (49 atoms): 31 s on 4 vCPUs (AMD EPYC).", "phonopy, phonon density of states from given force constants (49 atoms): 9 s on 4 vCPUs (AMD EPYC).", "phonopy, phonon dispersion from given force constants (49 atoms): 3 s on 4 vCPUs (AMD EPYC).", "Together these used 185 vCPU-hours."]}}